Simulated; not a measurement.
{"formula": "La3Au2In", "space_group": "P4/mmm", "property": "plasma frequency and Fermi velocity", "method": {"name": "r²SCAN", "program": "The DFT code and BoltzTraP2 26.3.1", "known_error": "In our tests on 28 metals, its plasma frequencies missed the measured ones by 13% in the median and were mostly too high, most of all in the magnets Fe and FeSn, at 1.7 and 2.6 times the measured."}, "notes": ["BoltzTraP2 interpolated the bands from 767 irreducible k-points. The sums over the Fermi surface are at 300 K, without spin–orbit coupling. The plasma frequency is Drude's, unscreened. All electrons are taken to have one mean free path λ, which isn't calculated. Correlations that make electrons heavier are left out."], "structure": {"cell": {"a": 3.783, "c": 11.804}, "sites": [["La", "1a", 0, 0, 0], ["La", "2g", 0, 0, 0.3175], ["Au", "2h", 0.5, 0.5, 0.159], ["In", "1d", 0.5, 0.5, 0.5]], "relaxed_in": "r²SCAN", "starting_structure": "a calculated one from the Alexandria database"}, "values": {"plasma_frequency_eV": 4.04, "rms_fermi_velocity_1e5_m_per_s": 4.95, "resistivity_times_mean_free_path_1e-16_ohm_m2": 16.6, "lowest_plasma_frequency_eV": 3.97, "highest_plasma_frequency_eV": 4.17, "resistivity_times_mean_free_path_along_best_axis_1e-16_ohm_m2": 15.4, "resistivity_times_mean_free_path_along_worst_axis_1e-16_ohm_m2": 17.3}, "ground_state": {"method": "r²SCAN", "program": "dft", "energy_above_hull_meV_per_atom": 50, "magnetic_order": "none"}, "notes_on_the_results": {"notes": ["The plasma frequency is 3.97 eV in the ab plane and 4.17 along c, with a root mean square of 4.04. On their own k-mesh, these sums have 0.72 states per eV and atom at the Fermi level.", "The resistivity times λ is 17.3 × 10⁻¹⁶ Ω m² in the ab plane and 15.4 along c, with a harmonic mean of 16.6."]}, "run_times": {"this_property": ["r²SCAN single point with band energies, 2 runs (6 atoms, 256 k-points): 17 s (bands at 126 k-points) and 19 s (bands at 56 k-points) on 4 vCPUs (AMD EPYC).", "r²SCAN single point with band energies, 5 runs (6 atoms, 256 k-points): from 9 s (bands at 300 k-points) to 15 s (bands at 767 k-points) on 16 vCPUs (AMD EPYC), summing to 59 s.", "BoltzTraP2, band interpolation and Boltzmann transport, 4 runs (6 atoms, 7 bands): from 5 s (56 irreducible k-points) to 7 s (767 irreducible k-points) on 4 vCPUs (AMD EPYC), summing to 23 s.", "Together these used 20 vCPU-minutes."]}}